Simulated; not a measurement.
{"subject": "Diffusion of Re along the coincidence interface of Mo(110) with Ta-terminated WC-type TaN(0001)", "series": ["Solutes and the host's own atoms diffusing along the coincidence interface of Mo(110) with Ta-terminated WC-type TaN(0001), in which the moving element changes", "Diffusion of Re along interfaces of Mo (bcc), in which the liner or cap changes"], "method": "Plane-wave PAW r²SCAN, at a cutoff of 510 eV, with no spin–orbit coupling, zero-point energy, tunnelling or entropy. The periodic cell has 188 sites and one defect, 7.7 Å from its images. Its size is fixed, as are the atoms at its second interface, 13.5 Å away through the Mo and 11.1 Å on the other side. The perfect crystal's cell has 128 sites, and meshes that are about as dense. A learned potential proposed the defect's forms and the hops between them, some of several atoms at once, from 4.5 Å into the Mo, where heights are negative, to 1.0 Å beyond the interface. The guest wasn't tried on the sites of the TaN or inside that, where it may lie lower. An optimiser of ours then relaxed on r²SCAN's forces the forms that might be lowest, and the forms and saddles of the lowest routes, aiming at 0.03 eV/Å, on 3 k-points and with a Gaussian smearing of 0.25 eV. Those runs had no spin. It passed by those of the host's hops that the potential, corrected by the case's DFT results, put about 0.3 eV or more under their route's top. Hops in which atoms pass from site to site in a ring round the cell were left out. Each relaxed hop was traced from end to end, in steps that move no atom by more than about 1 Å, so a short one may have no points but its ends and its top. No frequencies were calculated. Each energy is a single point on 23 k-points, with a search for lower electronic states, extrapolated from a smearing of 0.15 eV. There the program solves a few k-points and interpolates to the rest, and the search's trials take a coarser mesh. The other methods are such single points on r²SCAN's deciding structures, on 23 k-points, scaled to their own volume of Mo: PBEsol (480 eV, lengths × 0.9932) and RPBE (480 eV, lengths × 1.008). Lengths, charges and moments are r²SCAN's. A route is a chain of hops that carries Re on without end, at least partly along the named direction, and its migration barrier is its highest point over that defect's lowest form. A guest and its vacancy or extra atom travel together, within about half the cell's width, so routes on which they part are left out. Each activation energy counts from the lowest state in its own cell, so where the interface binds the mover it can have a higher one than the crystal and still carry more. An activation energy adds the cost of forming that defect from the lowest state of Re in the same cell, with the host's atoms taken from or given to the perfect crystal.", "known_errors": "In random cases without a gap, a second search, twice as hard and on another potential, changed the easiest direction's value by 0.03 eV on average (2% of the mean value), and by over 0.1 eV in 4 of 32, and the other direction's by 0.02 eV on average (1% of the mean value), and by over 0.1 eV in 3 of 32. In tests, mostly of metals' grain boundaries, a new search in a cell of about twice the area changed the easiest direction's value by 0.15 eV on average (8% of the mean value), and by over 0.1 eV in 7 of 12, and the other direction's by 0.13 eV on average (6% of the mean value), and by over 0.1 eV in 3 of 11. One ordered boundary or interface at 0 K isn't a real one, which is more disordered and has many routes.", "lab_check": "This sort missed its lab check, of activation energies along wires' interfaces. Differences between liners or caps were off by 0.39 eV, or 128% of their measured size. Real liners and caps are often amorphous, and ours are crystals.", "clean_interface": {"method": "r²SCAN", "surface_cells_of_wire_and_partner": [15, 14], "angle_between_their_shortest_lattice_vectors_deg": 0.4, "wire_strain_percent": 0, "partner_principal_strains_percent": [1.4, -0.7], "wire_thickness_A": 13.5, "partner_thickness_A": 11.0, "wire_atoms_in_a_full_layer": 15, "wire_atoms_added_at_the_interface": 0, "wires_outer_layers": [{"atoms": 15, "spacing_from_the_partners_first_layer_A": 2.37}], "pairs_across_the_interface": {"Mo-N": {"shortest_A": 3.87}, "Mo-Ta": {"shortest_A": 2.72, "within_3.89_A": {"pairs_per_nm2": 53.2, "mean_A": 3.09}}}, "work_of_separation_J_m2": 5.8, "work_of_parting_one_layer_within_the_wire_J_m2": 6.04, "found_by": "learned potentials' searches over translations and the number of the wire's atoms, with the lowest forms relaxed in r²SCAN. The orientation and termination were chosen, and the interface was kept sharp."}, "in_the_perfect_crystal": [{"defect": "Re on a site", "searched": {"PET-MAD": {"starts": 5, "forms": 1}, "r²SCAN": {"forms": 1}}, "forms": [{"form": "A", "Re": {"neighbours_A": {"Mo": [2.72, 2.72, 2.72, 2.72, 2.72, 2.73, 2.73, 2.73, 3.14, 3.14, 3.14, 3.14, 3.14, 3.14]}, "next_atom_beyond_those_A": 4.45, "Voronoi_volume_A3": 15.6, "from_the_nearest_Mo_site_A": 0.0, "Bader_charge_e": -0.83}, "over_the_lowest_form_eV": {"r²SCAN": 0.0}}], "lowest_form_over_the_lowest_state_of_Re_here_eV": {"r²SCAN": 0.0, "PBEsol": 0.0, "RPBE": 0.0}}, {"defect": "Re in place of Mo, with one Mo vacancy", "searched": {"PET-MAD": {"starts": 25, "forms": 7, "paths": 17}, "r²SCAN": {"forms": 2, "paths": 1}}, "forms": [{"form": "A", "Re": {"neighbours_A": {"Mo": [2.69, 2.69, 2.69, 2.69, 2.75, 2.75, 2.75, 2.75, 3.14, 3.14, 3.14, 3.14, 3.18]}, "next_atom_beyond_those_A": 4.4, "Voronoi_volume_A3": 15.8, "from_the_nearest_Mo_site_A": 0.04, "Bader_charge_e": -0.88}, "emptiest_Mo_site_before_it_was_emptied": {"neighbours_A": {"Mo": [2.73, 2.73, 2.73, 2.73, 2.73, 2.73, 2.73, 2.73, 3.15, 3.15, 3.15, 3.15, 3.15, 3.15]}, "next_atom_beyond_those_A": 4.46, "Voronoi_volume_A3": 15.6}, "nearest_atom_to_that_site_now_A": 2.7, "Re_to_that_A": 3.11, "over_the_lowest_form_eV": {"r²SCAN": 0.0}}, {"form": "B", "Re": {"neighbours_A": {"Mo": [2.69, 2.7, 2.7, 2.7, 2.72, 2.72, 2.72, 3.13, 3.13, 3.13, 3.14, 3.14, 3.14]}, "next_atom_beyond_those_A": 4.44, "Voronoi_volume_A3": 16.9, "from_the_nearest_Mo_site_A": 0.01, "Bader_charge_e": -0.75}, "emptiest_Mo_site_before_it_was_emptied": {"neighbours_A": {"Mo": [2.73, 2.73, 2.73, 2.73, 2.73, 2.73, 2.73, 2.73, 3.15, 3.15, 3.15, 3.15, 3.15, 3.15]}, "next_atom_beyond_those_A": 4.46, "Voronoi_volume_A3": 15.6}, "nearest_atom_to_that_site_now_A": 2.7, "Re_to_that_A": 2.74, "over_the_lowest_form_eV": {"r²SCAN": 0.05}}], "lowest_form_over_the_lowest_state_of_Re_here_eV": {"r²SCAN": 2.89, "PBEsol": 2.83, "RPBE": 2.61}, "main_hops": [{"hop": 1, "between_forms": ["B", "B"], "atoms_that_move_A": [["Re", 2.75]], "Re_at_the_top": {"neighbours_A": {"Mo": [2.65, 2.65, 2.65, 2.65, 2.65, 2.65]}, "next_atom_beyond_those_A": 3.36, "Voronoi_volume_A3": 19.0, "Bader_charge_e": -0.56}, "top_over_its_two_ends_eV": {"r²SCAN": [1.63, 1.63]}, "top_over_the_lowest_form_eV": {"r²SCAN": 1.68}}], "lowest_route_in_any_direction": {"hops_in_a_repeat": 5, "repeat_A": 2.74, "highest_hop": 1, "migration_barrier_eV": {"r²SCAN": 1.68, "PBEsol": 1.49, "RPBE": 1.44}}}, {"defect": "Re as an interstitial, or on a site beside an interstitial Mo atom", "not_calculated": "The learned potential put this defect's forms, and any routes that it found, over 1 eV above another's."}], "at_the_interface": [{"defect": "Re on a site", "searched": {"PET-MAD": {"starts": 46, "forms": 30}, "r²SCAN": {"forms": 10}}, "forms": [{"form": "A", "Re": {"height_A": -1.25, "neighbours_A": {"Mo": [2.65, 2.69, 2.69, 2.69, 2.73, 2.73, 3.11, 3.12, 3.14, 3.19], "Ta": [2.79, 3.03, 3.08]}, "next_atom_beyond_those_A": 3.92, "Voronoi_volume_A3": 16.0, "from_the_nearest_Mo_site_A": 0.01, "Bader_charge_e": -0.97}, "over_the_lowest_form_eV": {"r²SCAN": 0.0}}, {"form": "B", "Re": {"height_A": -1.22, "neighbours_A": {"Mo": [2.67, 2.7, 2.7, 2.71, 2.71, 2.75, 3.11, 3.11, 3.14, 3.17], "Ta": [2.77, 2.93, 3.15]}, "next_atom_beyond_those_A": 3.9, "Voronoi_volume_A3": 16.0, "from_the_nearest_Mo_site_A": 0.03, "Bader_charge_e": -1.0}, "over_the_lowest_form_eV": {"r²SCAN": 0.02}}, {"form": "C", "Re": {"height_A": -1.22, "neighbours_A": {"Mo": [2.69, 2.7, 2.7, 2.7, 2.75, 2.76, 3.13, 3.13, 3.18, 3.19], "Ta": [2.8, 2.9, 3.27]}, "next_atom_beyond_those_A": 3.71, "Voronoi_volume_A3": 16.3, "from_the_nearest_Mo_site_A": 0.04, "Bader_charge_e": -0.95}, "over_the_lowest_form_eV": {"r²SCAN": 0.04}}], "lowest_form_over_the_lowest_state_of_Re_here_eV": {"r²SCAN": 0.0, "PBEsol": 0.0, "RPBE": 0.0}}, {"defect": "Re in place of Mo, with one Mo vacancy", "searched": {"PET-MAD": {"starts": 332, "forms": 306, "paths": 419}, "r²SCAN": {"forms": 70, "paths": 54, "further_tops_looked_at": 10}}, "forms": [{"form": "A", "Re": {"height_A": -1.16, "neighbours_A": {"Mo": [2.66, 2.68, 2.72, 2.76, 2.77, 2.79, 3.09, 3.1, 3.18], "Ta": [2.68, 2.85, 3.21]}, "next_atom_beyond_those_A": 3.75, "Voronoi_volume_A3": 16.3, "from_the_nearest_Mo_site_A": 0.05, "Bader_charge_e": -1.05}, "emptiest_Mo_site_before_it_was_emptied": {"height_A": -1.23, "neighbours_A": {"Mo": [2.67, 2.69, 2.69, 2.72, 2.74, 2.76, 3.13, 3.14, 3.19, 3.22], "Ta": [2.76, 3.04, 3.13]}, "next_atom_beyond_those_A": 3.89, "Voronoi_volume_A3": 16.3}, "nearest_atom_to_that_site_now_A": 2.56, "Re_to_that_A": 3.21, "over_the_lowest_form_eV": {"r²SCAN": 0.0}}, {"form": "B", "Re": {"height_A": -1.15, "neighbours_A": {"Mo": [2.65, 2.7, 2.73, 2.76, 2.76, 2.79, 3.08, 3.11, 3.17], "Ta": [2.68, 2.82, 3.24]}, "next_atom_beyond_those_A": 3.66, "Voronoi_volume_A3": 16.3, "from_the_nearest_Mo_site_A": 0.03, "Bader_charge_e": -1.06}, "emptiest_Mo_site_before_it_was_emptied": {"height_A": -1.21, "neighbours_A": {"Mo": [2.66, 2.69, 2.71, 2.73, 2.75, 2.75, 3.12, 3.15, 3.15, 3.23], "Ta": [2.75, 2.99, 3.14]}, "next_atom_beyond_those_A": 4.01, "Voronoi_volume_A3": 16.2}, "nearest_atom_to_that_site_now_A": 2.59, "Re_to_that_A": 3.12, "over_the_lowest_form_eV": {"r²SCAN": 0.01}}, {"form": "C", "Re": {"height_A": -1.2, "neighbours_A": {"Mo": [2.7, 2.71, 2.71, 2.72, 2.73, 2.74, 3.11, 3.14, 3.18], "Ta": [2.78, 2.85, 3.38, 3.48]}, "next_atom_beyond_those_A": 3.93, "Voronoi_volume_A3": 16.5, "from_the_nearest_Mo_site_A": 0.01, "Bader_charge_e": -1.01}, "emptiest_Mo_site_before_it_was_emptied": {"height_A": -1.23, "neighbours_A": {"Mo": [2.67, 2.69, 2.69, 2.72, 2.74, 2.76, 3.13, 3.14, 3.19, 3.22], "Ta": [2.76, 3.04, 3.13]}, "next_atom_beyond_those_A": 3.89, "Voronoi_volume_A3": 16.3}, "nearest_atom_to_that_site_now_A": 2.53, "Re_to_that_A": 3.23, "over_the_lowest_form_eV": {"r²SCAN": 0.04}}, {"form": "D", "Re": {"height_A": -1.14, "neighbours_A": {"Mo": [2.68, 2.72, 2.73, 2.74, 2.76, 3.06, 3.08, 3.11, 3.19], "Ta": [2.69, 2.8, 3.27]}, "next_atom_beyond_those_A": 3.6, "Voronoi_volume_A3": 17.5, "from_the_nearest_Mo_site_A": 0.03, "Bader_charge_e": -0.95}, "emptiest_Mo_site_before_it_was_emptied": {"height_A": -1.23, "neighbours_A": {"Mo": [2.67, 2.69, 2.69, 2.72, 2.74, 2.76, 3.13, 3.14, 3.19, 3.22], "Ta": [2.76, 3.04, 3.13]}, "next_atom_beyond_those_A": 3.89, "Voronoi_volume_A3": 16.3}, "nearest_atom_to_that_site_now_A": 2.53, "Re_to_that_A": 2.72, "over_the_lowest_form_eV": {"r²SCAN": 0.11}}, {"form": "E", "Re": {"height_A": -1.12, "neighbours_A": {"Mo": [2.7, 2.71, 2.74, 2.75, 2.77, 3.04, 3.09, 3.16, 3.17], "Ta": [2.73, 2.75, 3.37, 3.4]}, "next_atom_beyond_those_A": 3.85, "Voronoi_volume_A3": 17.6, "from_the_nearest_Mo_site_A": 0.07, "Bader_charge_e": -0.95}, "emptiest_Mo_site_before_it_was_emptied": {"height_A": -1.15, "neighbours_A": {"Mo": [2.69, 2.72, 2.74, 2.75, 2.77, 2.78, 3.09, 3.14, 3.15, 3.19], "Ta": [2.72, 2.83, 3.26]}, "next_atom_beyond_those_A": 3.62, "Voronoi_volume_A3": 16.2}, "nearest_atom_to_that_site_now_A": 2.6, "Re_to_that_A": 2.77, "over_the_lowest_form_eV": {"r²SCAN": 0.34}}, {"form": "F", "Re": {"height_A": -1.16, "neighbours_A": {"Mo": [2.65, 2.72, 2.74, 2.74, 2.75], "Ta": [2.71, 2.82]}, "next_atom_beyond_those_A": 3.12, "Voronoi_volume_A3": 17.6, "from_the_nearest_Mo_site_A": 0.22, "Bader_charge_e": -0.94}, "emptiest_Mo_site_before_it_was_emptied": {"height_A": -1.15, "neighbours_A": {"Mo": [2.69, 2.72, 2.74, 2.75, 2.77, 2.78, 3.09, 3.14, 3.15, 3.19], "Ta": [2.72, 2.83, 3.26]}, "next_atom_beyond_those_A": 3.62, "Voronoi_volume_A3": 16.2}, "nearest_atom_to_that_site_now_A": 2.53, "Re_to_that_A": 2.71, "over_the_lowest_form_eV": {"r²SCAN": 0.37}}, {"form": "G", "Re": {"height_A": -1.15, "neighbours_A": {"Mo": [2.69, 2.7, 2.72, 2.73, 2.75, 2.79, 3.07, 3.07, 3.14], "Ta": [2.76, 2.77, 3.32, 3.46]}, "next_atom_beyond_those_A": 3.87, "Voronoi_volume_A3": 16.2, "from_the_nearest_Mo_site_A": 0.02, "Bader_charge_e": -1.07}, "emptiest_Mo_site_before_it_was_emptied": {"height_A": -3.37, "neighbours_A": {"Mo": [2.69, 2.72, 2.73, 2.73, 2.73, 2.74, 2.74, 2.75, 3.13, 3.14, 3.17, 3.17, 3.18, 3.18]}, "next_atom_beyond_those_A": 4.4, "Voronoi_volume_A3": 15.7}, "nearest_atom_to_that_site_now_A": 2.64, "Re_to_that_A": 3.17, "over_the_lowest_form_eV": {"r²SCAN": 0.59}}, {"form": "H", "Re": {"height_A": -1.12, "neighbours_A": {"Mo": [2.66, 2.7, 2.74, 2.74, 2.76, 3.07, 3.07, 3.14, 3.17], "Ta": [2.73, 2.74, 3.31, 3.44]}, "next_atom_beyond_those_A": 3.84, "Voronoi_volume_A3": 17.2, "from_the_nearest_Mo_site_A": 0.02, "Bader_charge_e": -0.97}, "emptiest_Mo_site_before_it_was_emptied": {"height_A": -3.39, "neighbours_A": {"Mo": [2.68, 2.72, 2.73, 2.73, 2.73, 2.74, 2.74, 2.75, 3.13, 3.14, 3.16, 3.16, 3.16, 3.17]}, "next_atom_beyond_those_A": 4.39, "Voronoi_volume_A3": 15.6}, "nearest_atom_to_that_site_now_A": 2.62, "Re_to_that_A": 2.76, "over_the_lowest_form_eV": {"r²SCAN": 0.6}}, {"form": "I", "Re": {"height_A": -1.15, "neighbours_A": {"Mo": [2.67, 2.69, 2.74, 2.74, 2.77, 3.04, 3.13, 3.15, 3.18], "Ta": [2.7, 2.82, 3.23]}, "next_atom_beyond_those_A": 3.63, "Voronoi_volume_A3": 17.6, "from_the_nearest_Mo_site_A": 0.02, "Bader_charge_e": -0.95}, "emptiest_Mo_site_before_it_was_emptied": {"height_A": -1.14, "neighbours_A": {"Mo": [2.71, 2.72, 2.75, 2.75, 2.77, 2.78, 3.08, 3.09, 3.16, 3.18], "Ta": [2.77, 2.77, 3.33, 3.45]}, "next_atom_beyond_those_A": 3.88, "Voronoi_volume_A3": 16.2}, "nearest_atom_to_that_site_now_A": 2.67, "Re_to_that_A": 2.74, "over_the_lowest_form_eV": {"r²SCAN": 0.64}}], "lowest_form_over_the_lowest_state_of_Re_here_eV": {"r²SCAN": 2.79, "PBEsol": 2.76, "RPBE": 2.54}, "main_hops": [{"hop": 1, "between_forms": ["one that isn't listed", "one that isn't listed"], "atoms_that_move_A": [["Re", 2.66]], "Re_at_the_top": {"height_A": -1.15, "neighbours_A": {"Mo": [2.59, 2.67, 2.74, 2.85, 2.99, 3.08, 3.26], "Ta": [2.75, 2.84, 3.13]}, "next_atom_beyond_those_A": 3.44, "Voronoi_volume_A3": 18.1, "Bader_charge_e": -0.89}, "top_over_the_lowest_form_eV": {"r²SCAN": 1.48}}, {"hop": 2, "between_forms": ["one that isn't listed", "one that isn't listed"], "atoms_that_move_A": [["Mo", 2.63]], "Mo_at_the_top": {"height_A": -3.39, "neighbours_A": {"Mo": [2.61, 2.66, 2.68, 2.73, 2.74], "Re": [2.68]}, "next_atom_beyond_those_A": 3.14, "Voronoi_volume_A3": 19.1, "Bader_charge_e": 0.19}, "top_over_the_lowest_form_eV": {"r²SCAN": 1.51}}, {"hop": 3, "between_forms": ["F", "D"], "atoms_that_move_A": [["Re", 2.71]], "Re_at_the_top": {"height_A": -1.14, "neighbours_A": {"Mo": [2.55, 2.6, 2.72, 2.8, 3.09], "Ta": [2.62, 2.99, 3.19]}, "next_atom_beyond_those_A": 3.26, "Voronoi_volume_A3": 19.2, "Bader_charge_e": -0.79}, "top_over_its_two_ends_eV": {"r²SCAN": [1.15, 1.41]}, "top_over_the_lowest_form_eV": {"r²SCAN": 1.52}}, {"hop": 4, "between_forms": ["one that isn't listed", "one that isn't listed"], "atoms_that_move_A": [["Mo", 2.65]], "Mo_at_the_top": {"height_A": -3.37, "neighbours_A": {"Mo": [2.65, 2.65, 2.66, 2.68, 2.77], "Re": [2.7]}, "next_atom_beyond_those_A": 3.1, "Voronoi_volume_A3": 19.1, "Bader_charge_e": 0.21}, "top_over_the_lowest_form_eV": {"r²SCAN": 1.76}}, {"hop": 5, "between_forms": ["E", "I"], "atoms_that_move_A": [["Re", 2.76]], "Re_at_the_top": {"height_A": -1.13, "neighbours_A": {"Mo": [2.63, 2.64, 2.65, 2.77, 3.02, 3.24], "Ta": [2.75, 2.79, 3.13]}, "next_atom_beyond_those_A": 3.58, "Voronoi_volume_A3": 19.2, "Bader_charge_e": -0.82}, "top_over_its_two_ends_eV": {"r²SCAN": [1.45, 1.15]}, "top_over_the_lowest_form_eV": {"r²SCAN": 1.79}}, {"hop": 6, "between_forms": ["G", "H"], "atoms_that_move_A": [["Mo", 2.64]], "Mo_at_the_top": {"height_A": -3.36, "neighbours_A": {"Mo": [2.61, 2.64, 2.7, 2.71, 2.73], "Re": [2.7]}, "next_atom_beyond_those_A": 3.14, "Voronoi_volume_A3": 19.2, "Bader_charge_e": 0.21}, "top_over_its_two_ends_eV": {"r²SCAN": [1.23, 1.21]}, "top_over_the_lowest_form_eV": {"r²SCAN": 1.82}}, {"hop": 7, "between_forms": ["one that isn't listed", "I"], "atoms_that_move_A": [["Mo", 2.64]], "Mo_at_the_top": {"height_A": -2.56, "neighbours_A": {"Mo": [2.57, 2.64, 2.68, 2.72, 2.82], "Re": [2.74]}, "next_atom_beyond_those_A": 3.12, "Voronoi_volume_A3": 19.3, "Bader_charge_e": 0.2}, "top_over_the_lowest_form_eV": {"r²SCAN": 1.82}}, {"hop": 8, "between_forms": ["one that isn't listed", "H"], "atoms_that_move_A": [["Mo", 2.67]], "Mo_at_the_top": {"height_A": -3.39, "neighbours_A": {"Mo": [2.58, 2.63, 2.67, 2.68, 2.68], "Re": [2.69]}, "next_atom_beyond_those_A": 3.32, "Voronoi_volume_A3": 19.1, "Bader_charge_e": 0.21}, "top_over_the_lowest_form_eV": {"r²SCAN": 1.82}}], "lowest_route_along_[-111]": {"hops_in_a_repeat": 39, "repeat_A": {"[-111]": 13.64, "[1-12]": 7.72}, "highest_hop": 8, "migration_barrier_eV": {"r²SCAN": 1.82, "PBEsol": 1.69, "RPBE": 1.59}}, "lowest_route_along_[1-12]": {"hops_in_a_repeat": 23, "repeat_A": {"[-111]": 0.0, "[1-12]": 7.72}, "highest_hop": 3, "migration_barrier_eV": {"r²SCAN": 1.52, "PBEsol": 1.41, "RPBE": 1.35}}}, {"defect": "Re as an interstitial, or on a site beside an interstitial Mo atom", "not_calculated": "The learned potential put this defect's forms, and any routes that it found, over 1 eV above another's."}], "result": {"in the perfect crystal": {"carried_in_r²SCAN_by": "Re in place of Mo, with one Mo vacancy", "activation_energy_eV": {"r²SCAN": 4.57, "PBEsol": 4.31, "RPBE": 4.05}}, "along [-111]": {"carried_in_r²SCAN_by": "Re in place of Mo, with one Mo vacancy", "activation_energy_eV": {"r²SCAN": 4.61, "PBEsol": 4.44, "RPBE": 4.14}}, "along [1-12]": {"carried_in_r²SCAN_by": "Re in place of Mo, with one Mo vacancy", "activation_energy_eV": {"r²SCAN": 4.31, "PBEsol": 4.17, "RPBE": 3.89}}, "segregation_energy_eV_negative_if_bound": {"r²SCAN": -0.28, "PBEsol": -0.28, "RPBE": -0.27}, "easiest_top_over_the_lowest_state_in_the_perfect_crystal_eV": {"r²SCAN": 4.03, "PBEsol": 3.89, "RPBE": 3.62}, "easiest_direction_less_the_perfect_crystal_eV": {"r²SCAN": -0.27, "PBEsol": -0.14, "RPBE": -0.16}, "agreement": "The methods agree on the sign. In r²SCAN, PBEsol and RPBE the activation energy is lower along the interface. They span 0.13 eV, or 48% of the largest.", "with_the_segregation_energy_counted": {"about": "That difference plus the segregation energy is the change in the activation energy of the flux of Re, while it's dilute and in equilibrium with the perfect crystal. A strongly bound one soon fills its sites, and then gains less.", "easiest_direction_less_the_perfect_crystal_eV": {"r²SCAN": -0.55, "PBEsol": -0.42, "RPBE": -0.43}, "agreement": "The methods agree on the sign. In r²SCAN, PBEsol and RPBE that flux has a lower activation energy along the interface. They span 0.13 eV, or 24% of the largest."}, "log10_rates": {"about": "The common logarithm of (kT/h) exp(−E/kT), per second, with that activation energy as E. The prefactor is assumed, and entropies and correlation are left out, so it may be off by a few powers of ten.", "at_100_C": {"easiest direction": {"r²SCAN": -45.3, "PBEsol": -43.4, "RPBE": -39.6, "spread": 5.7}, "perfect crystal": {"r²SCAN": -48.8, "PBEsol": -45.3, "RPBE": -41.8, "spread": 7.0}}, "at_400_C": {"easiest direction": {"r²SCAN": -19.1, "PBEsol": -18.1, "RPBE": -16.0, "spread": 3.1}, "perfect crystal": {"r²SCAN": -21.1, "PBEsol": -19.1, "RPBE": -17.2, "spread": 3.9}}}}, "structures": {"of": "Re in place of Mo, with one Mo vacancy, at the interface, relaxed in r²SCAN", "cell_A": [[0.0, 7.7175, 0.0], [-13.6428, 0.0, 0.0], [-0.8689, -1.413, 24.5561]], "interface_at_z_A": 12.28, "symbols": "N N N N N N N N N N N N N N Ta Ta Ta Ta Ta Ta Ta Ta Ta Ta Ta Ta Ta Ta Mo Mo Mo Mo Mo Mo Mo Mo Mo Mo Mo Mo Mo Mo Mo Ta Ta Ta Ta Ta Ta Ta Ta Ta Ta Ta Ta Ta Ta N N N N N N N N N N N N N N Ta Ta Ta Ta Ta Ta Ta Ta Ta Ta Ta Ta Ta Ta N N N N N N N N N N N N N N Ta Ta Ta Ta Ta Ta Ta Ta Ta Ta Ta Ta Ta Ta Mo Mo Mo Mo Mo Mo Mo Mo Mo Mo Mo Mo Mo Mo Mo Mo Mo Mo Mo Mo Mo Mo Mo Mo Mo Mo Mo Mo Mo Mo Mo Mo Mo Mo Mo Mo Mo Mo Mo Mo Mo Mo Mo Mo Mo Mo Mo Mo Mo Mo Mo Mo Mo Mo Mo Mo Mo Mo Mo Mo Mo Mo Mo Mo Mo Mo Mo Mo Mo Mo Mo Mo Mo Re", "lowest_form_A": [[12.66, -4.96, 20.65], [9.75, -4.38, 20.65], [6.84, -3.89, 20.66], [3.92, -3.42, 20.68], [0.98, -2.83, 20.67], [11.69, -2.18, 20.65], [8.79, -1.64, 20.65], [5.87, -8.88, 20.66], [2.94, -8.38, 20.68], [0.0, -7.75, 20.65], [10.72, -7.13, 20.65], [7.82, -6.62, 20.65], [4.9, -6.15, 20.67], [1.96, -5.61, 20.68], [12.35, -6.58, 22.11], [9.42, -5.96, 22.14], [6.52, -5.57, 22.13], [3.61, -5.16, 22.14], [0.66, -4.51, 22.12], [11.37, -3.78, 22.12], [8.45, -3.24, 22.14], [5.56, -2.87, 22.14], [2.63, -2.4, 22.14], [-0.32, -1.69, 22.12], [10.4, -8.71, 22.13], [7.48, -8.26, 22.13], [4.59, -7.88, 22.14], [1.64, -7.33, 22.13], [1.03, -1.68, 24.53], [0.11, -6.86, 24.51], [-0.8, -4.3, 24.51], [3.75, -1.59, 24.49], [2.85, -6.74, 24.52], [1.95, -4.21, 24.54], [6.5, -1.71, 24.45], [5.58, -6.8, 24.46], [4.66, -4.19, 24.46], [9.23, -1.82, 24.5], [8.32, -6.94, 24.47], [7.41, -4.33, 24.46], [11.92, -1.76, 24.55], [11.88, -5.52, 0.0], [10.12, -4.39, 24.54], [12.37, -6.66, 13.46], [9.43, -5.96, 13.45], [6.51, -5.52, 13.46], [3.61, -5.15, 13.44], [0.65, -4.55, 13.47], [11.38, -3.82, 13.47], [8.45, -3.21, 13.45], [5.54, -2.83, 13.45], [2.64, -2.4, 13.44], [-0.26, -1.77, 13.4], [10.4, -1.02, 13.45], [7.47, -8.22, 13.45], [4.58, -7.85, 13.45], [1.67, -7.35, 13.44], [12.67, -4.99, 14.93], [9.76, -4.38, 14.94], [6.84, -3.88, 14.94], [3.92, -3.4, 14.92], [1.0, -2.87, 14.92], [11.72, -2.2, 14.92], [8.79, -1.63, 14.93], [5.87, -1.15, 14.93], [2.95, -8.38, 14.92], [0.01, -7.78, 14.9], [10.73, -7.15, 14.93], [7.82, -6.61, 14.94], [4.9, -6.14, 14.93], [1.98, -5.63, 14.91], [12.36, -6.65, 16.34], [9.43, -6.07, 16.35], [6.51, -5.54, 16.35], [3.59, -5.04, 16.35], [0.66, -4.48, 16.35], [11.38, -3.87, 16.35], [8.46, -3.31, 16.35], [5.54, -2.81, 16.35], [2.61, -2.29, 16.34], [-0.31, -1.7, 16.33], [10.41, -1.11, 16.34], [7.49, -8.29, 16.35], [4.56, -7.78, 16.35], [1.64, -7.25, 16.34], [12.68, -4.99, 17.79], [9.76, -4.41, 17.79], [6.84, -3.89, 17.8], [3.91, -3.38, 17.8], [0.99, -2.81, 17.79], [11.71, -2.22, 17.79], [8.78, -1.66, 17.79], [5.86, -1.15, 17.8], [2.94, -8.34, 17.79], [0.01, -7.76, 17.78], [10.73, -7.17, 17.79], [7.81, -6.64, 17.79], [4.89, -6.13, 17.8], [1.96, -5.58, 17.79], [12.35, -6.64, 19.23], [9.43, -6.06, 19.24], [6.51, -5.55, 19.24], [3.58, -5.04, 19.24], [0.66, -4.46, 19.24], [11.38, -3.86, 19.23], [8.46, -3.32, 19.24], [5.54, -2.81, 19.24], [2.61, -2.28, 19.24], [-0.31, -1.69, 19.23], [10.4, -8.82, 19.23], [7.48, -8.29, 19.24], [4.56, -7.79, 19.24], [1.64, -7.24, 19.24], [0.98, -1.57, 2.22], [0.08, -6.73, 2.22], [12.81, -4.17, 2.21], [3.72, -1.55, 2.18], [2.8, -6.7, 2.19], [1.89, -4.13, 2.21], [6.44, -1.56, 2.15], [5.54, -6.7, 2.15], [4.63, -4.13, 2.17], [9.16, -1.6, 2.16], [8.25, -6.73, 2.14], [7.35, -4.15, 2.14], [11.9, -1.6, 2.19], [10.98, -6.75, 2.18], [10.07, -4.17, 2.17], [0.07, -2.86, 4.42], [12.8, -0.29, 4.42], [11.89, -5.44, 4.41], [2.81, -2.85, 4.42], [1.9, -0.28, 4.43], [0.99, -5.43, 4.43], [5.53, -2.85, 4.4], [4.62, -0.27, 4.42], [3.72, -5.42, 4.41], [8.24, -2.86, 4.39], [7.34, -0.28, 4.4], [6.43, -5.42, 4.4], [10.98, -2.88, 4.41], [10.06, -0.3, 4.4], [9.15, -5.44, 4.39], [12.81, -4.14, 6.65], [11.89, -1.57, 6.63], [10.98, -6.72, 6.64], [1.89, -4.14, 6.66], [0.99, -1.57, 6.65], [0.08, -6.72, 6.64], [4.6, -4.13, 6.67], [3.71, -1.56, 6.67], [2.79, -6.72, 6.68], [7.33, -4.15, 6.65], [6.42, -1.57, 6.66], [5.52, -6.71, 6.67], [10.06, -4.15, 6.63], [9.15, -1.58, 6.64], [8.24, -6.72, 6.64], [11.89, -5.45, 8.82], [10.99, -2.89, 8.84], [10.07, -8.04, 8.85], [0.98, -5.4, 8.88], [0.06, -2.84, 8.86], [12.83, -8.01, 8.85], [3.71, -5.38, 8.91], [2.77, -2.79, 8.93], [1.88, -7.96, 8.9], [6.43, -5.43, 8.9], [5.51, -2.84, 8.92], [4.6, -7.97, 8.93], [9.15, -5.46, 8.86], [8.24, -2.88, 8.88], [7.33, -8.02, 8.89], [10.98, -6.78, 11.03], [10.06, -4.25, 11.03], [9.18, -1.69, 11.06], [0.12, -6.71, 11.06], [12.8, -4.17, 11.08], [11.89, -1.59, 11.09], [1.86, -3.93, 11.1], [5.53, -6.69, 11.14], [4.59, -4.08, 11.14], [3.64, -1.43, 11.13], [8.27, -6.83, 11.1], [7.36, -4.22, 11.12], [6.43, -1.6, 11.13], [2.77, -6.57, 11.12]], "top_of_the_easiest_route_A": [[12.66, -4.96, 20.65], [9.75, -4.38, 20.65], [6.84, -3.89, 20.66], [3.92, -3.42, 20.68], [0.98, -2.83, 20.67], [11.69, -2.18, 20.65], [8.79, -1.64, 20.65], [5.87, -8.88, 20.66], [2.94, -8.38, 20.68], [0.0, -7.75, 20.65], [10.72, -7.13, 20.65], [7.82, -6.62, 20.65], [4.9, -6.15, 20.67], [1.96, -5.61, 20.68], [12.35, -6.58, 22.11], [9.42, -5.96, 22.14], [6.52, -5.57, 22.13], [3.61, -5.16, 22.14], [0.66, -4.51, 22.12], [11.37, -3.78, 22.12], [8.45, -3.24, 22.14], [5.56, -2.87, 22.14], [2.63, -2.4, 22.14], [-0.32, -1.69, 22.12], [10.4, -8.71, 22.13], [7.48, -8.26, 22.13], [4.59, -7.88, 22.14], [1.64, -7.33, 22.13], [1.03, -1.68, 24.53], [0.11, -6.86, 24.51], [-0.8, -4.3, 24.51], [3.75, -1.59, 24.49], [2.85, -6.74, 24.52], [1.95, -4.21, 24.54], [6.5, -1.71, 24.45], [5.58, -6.8, 24.46], [4.66, -4.19, 24.46], [9.23, -1.82, 24.5], [8.32, -6.94, 24.47], [7.41, -4.33, 24.46], [11.92, -1.76, 24.55], [11.88, -5.52, 0.0], [10.12, -4.39, 24.54], [12.37, -6.65, 13.46], [9.42, -5.97, 13.44], [6.5, -5.54, 13.45], [3.62, -5.11, 13.48], [0.69, -4.56, 13.46], [11.39, -3.82, 13.46], [8.46, -3.23, 13.45], [5.55, -2.84, 13.48], [2.68, -2.37, 13.49], [-0.23, -1.76, 13.37], [10.41, -1.03, 13.44], [7.46, -8.24, 13.45], [4.55, -7.85, 13.44], [1.66, -7.32, 13.48], [12.69, -4.99, 14.92], [9.76, -4.38, 14.93], [6.85, -3.88, 14.94], [3.94, -3.41, 14.96], [1.01, -2.86, 14.91], [11.73, -2.2, 14.9], [8.79, -1.64, 14.93], [5.87, -1.15, 14.94], [2.94, -8.37, 14.94], [0.02, -7.78, 14.9], [10.73, -7.15, 14.92], [7.82, -6.61, 14.93], [4.9, -6.15, 14.94], [1.98, -5.62, 14.93], [12.36, -6.64, 16.34], [9.44, -6.07, 16.34], [6.52, -5.55, 16.35], [3.59, -5.04, 16.36], [0.67, -4.47, 16.35], [11.39, -3.87, 16.34], [8.46, -3.32, 16.34], [5.54, -2.81, 16.36], [2.62, -2.28, 16.36], [-0.3, -1.7, 16.32], [10.42, -1.11, 16.34], [7.49, -8.29, 16.35], [4.57, -7.78, 16.35], [1.64, -7.24, 16.35], [12.68, -4.99, 17.79], [9.76, -4.42, 17.79], [6.84, -3.9, 17.8], [3.92, -3.38, 17.81], [0.99, -2.81, 17.79], [11.71, -2.22, 17.78], [8.79, -1.66, 17.79], [5.87, -1.15, 17.8], [2.94, -8.34, 17.8], [0.01, -7.76, 17.78], [10.74, -7.18, 17.78], [7.82, -6.64, 17.79], [4.89, -6.13, 17.8], [1.96, -5.58, 17.8], [12.35, -6.64, 19.23], [9.43, -6.06, 19.23], [6.51, -5.55, 19.24], [3.59, -5.04, 19.25], [0.66, -4.46, 19.24], [11.38, -3.86, 19.23], [8.46, -3.32, 19.24], [5.54, -2.81, 19.24], [2.61, -2.28, 19.25], [-0.31, -1.69, 19.23], [10.41, -8.82, 19.23], [7.49, -8.29, 19.24], [4.56, -7.79, 19.24], [1.64, -7.24, 19.24], [0.98, -1.57, 2.22], [0.08, -6.73, 2.22], [12.81, -4.17, 2.21], [3.72, -1.55, 2.17], [2.8, -6.7, 2.19], [1.89, -4.13, 2.2], [6.44, -1.57, 2.14], [5.54, -6.7, 2.15], [4.63, -4.13, 2.16], [9.15, -1.6, 2.16], [8.25, -6.73, 2.14], [7.34, -4.15, 2.14], [11.89, -1.6, 2.19], [10.98, -6.75, 2.18], [10.06, -4.17, 2.17], [0.06, -2.86, 4.42], [12.79, -0.29, 4.42], [11.87, -5.44, 4.41], [2.81, -2.85, 4.41], [1.9, -0.28, 4.42], [0.97, -5.43, 4.42], [5.52, -2.85, 4.4], [4.62, -0.27, 4.41], [3.71, -5.42, 4.41], [8.24, -2.87, 4.39], [7.33, -0.29, 4.4], [6.43, -5.43, 4.39], [10.97, -2.88, 4.41], [10.06, -0.3, 4.4], [9.15, -5.44, 4.39], [12.8, -4.14, 6.64], [11.87, -1.57, 6.63], [10.97, -6.72, 6.64], [1.88, -4.13, 6.64], [0.97, -1.57, 6.63], [0.06, -6.71, 6.63], [4.61, -4.14, 6.65], [3.7, -1.56, 6.65], [2.79, -6.7, 6.64], [7.32, -4.16, 6.66], [6.42, -1.57, 6.65], [5.51, -6.72, 6.67], [10.05, -4.16, 6.64], [9.14, -1.59, 6.64], [8.23, -6.73, 6.65], [11.89, -5.47, 8.83], [10.98, -2.9, 8.84], [10.06, -8.05, 8.86], [0.96, -5.38, 8.85], [0.06, -2.83, 8.86], [12.8, -8.02, 8.83], [3.68, -5.36, 8.89], [2.79, -2.8, 8.85], [1.88, -7.94, 8.85], [6.4, -5.45, 8.91], [5.5, -2.84, 8.91], [4.56, -7.98, 8.93], [9.14, -5.48, 8.86], [8.22, -2.89, 8.88], [7.3, -8.02, 8.9], [10.98, -6.81, 11.02], [10.05, -4.26, 11.03], [9.15, -1.7, 11.05], [0.13, -6.82, 11.06], [12.78, -4.19, 11.08], [11.89, -1.63, 11.08], [2.76, -6.38, 11.15], [1.86, -3.82, 11.1], [5.46, -6.75, 11.13], [4.58, -3.99, 11.12], [8.25, -6.84, 11.1], [7.32, -4.24, 11.12], [6.39, -1.62, 11.13], [2.62, -1.21, 11.14]]}, "run_times": ["search for forms and paths on the learned potential PET-MAD, 16 runs (127 to 188 atoms): 3 to 3,025 s each on 8 vCPUs (AMD EPYC, Intel Xeon).", "search for forms and paths on the learned potential PET-MAD, 2 runs (187 to 189 atoms): 2,386 to 13,707 s each on 16 vCPUs (AMD EPYC).", "force constants on the learned potential PET-MAD, from which DFT's optimiser starts, 35 runs (187 to 188 atoms): 52 to 408 s each on 8 vCPUs (AMD EPYC, Intel Xeon).", "r²SCAN relaxations of forms, paths and saddles in the DFT code, 36 runs (187 to 188 atoms): 21 to 195 s each on one H100.", "r²SCAN single point, with a search for lower electronic states, in the DFT code, 24 runs (127 to 188 atoms): 37 to 74 s each on one H100.", "PBEsol stresses of the perfect crystal, for its lattice, in the DFT code (1 atoms): 5 s on 16 vCPUs (AMD EPYC).", "PBEsol single point, with a search for lower electronic states, in the DFT code, 12 runs (127 to 188 atoms): 29 to 57 s each on one H100.", "RPBE stresses of the perfect crystal, for its lattice, in the DFT code (1 atoms): 4 s on 16 vCPUs (AMD EPYC).", "RPBE single point, with a search for lower electronic states, in the DFT code, 12 runs (127 to 188 atoms): 21 to 38 s each on one H100.", "r²SCAN single point, with a search for lower electronic states, in the DFT code (188 atoms): 62 s on one H200.", "PBEsol single point, with a search for lower electronic states, in the DFT code (188 atoms): 27 s on one H200.", "RPBE single point, with a search for lower electronic states, in the DFT code (188 atoms): 40 s on one H200.", "r²SCAN relaxations of forms, paths and saddles in the DFT code, 4 runs (127 to 128 atoms): 371 to 1,207 s each on 8 vCPUs (AMD EPYC 9755).", "r²SCAN single point, with a search for lower electronic states, in the DFT code (128 atoms): 387 s on 16 vCPUs (AMD EPYC).", "PBEsol single point, with a search for lower electronic states, in the DFT code (128 atoms): 217 s on 16 vCPUs (AMD EPYC).", "RPBE single point, with a search for lower electronic states, in the DFT code (128 atoms): 160 s on 16 vCPUs (AMD EPYC)."]}